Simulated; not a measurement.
{"formula": "K3Pd2O4", "space_group": "Cmcm", "property": "magnetocrystalline anisotropy and orbital moments", "method": {"name": "r²SCAN with spin–orbit coupling, by second variation with a local stand-in for r²SCAN's exchange–correlation kernel in the spins' response", "program": "dft", "known_error": "On 20 ferromagnetic metals in our tests, given their measured structures and orders, it had the measured easy direction for 15 and the anisotropy constant within a factor of two for 10, but another order can reverse its sign."}, "notes": ["These values belong to the calculated collinear order, which may well not be the real one, and another order would have others.", "The finest k-mesh has 1,152 points, with 175 empty bands and a smearing of 0.1 eV.", "An element's sites are numbered as they come in the structure.", "The remaining notes are on the crystal's structure and ground state.", "Without a U, r²SCAN can turn an insulating oxide or halide with moments into a metal.", "r²SCAN can give a metal moments that are too large, or that the real one lacks, and can choose the wrong order."], "caution": "The crystal's structure or ground state is in some doubt; see the notes after the results.", "structure": {"cell": {"a": 6.128, "b": 9.184, "c": 11.292}, "sites": [["K", "4c", 0, 0.2856, 0.25], ["K", "8f", 0, 0.3533, 0.5675], ["Pd", "4a", 0, 0, 0], ["Pd", "4c", 0, 0.9211, 0.25], ["O", "16h", 0.2121, 0.0848, 0.6145]], "relaxed_in": "r²SCAN", "starting_structure": "a calculated one from the Materials Project"}, "values": {"anisotropy_constant_MJ_per_m3": null}, "ground_state": {"method": "r²SCAN", "program": "dft", "energy_above_hull_meV_per_atom": 0, "magnetic_order": "ferromagnetic", "kind_of_order_is_decided_in_this_method": false}, "notes_on_the_results": {"notes": ["None of the figures below is given as a value, since it is an oxide or a halide that comes out as a metal, which is often false and then spoils the anisotropy.", "Spin–orbit coupling is added to the collinear state by second variation. In r²SCAN the spin moments within atomic spheres are Pd1 0.24, Pd2 0.20, O 0.12 μB. The net spin moment gives μ₀M = 0.07 T.", "The easiest direction comes out as c. Spins along b cost 1.50 meV per magnetic atom more, and along a, the hardest, 1.67. The barrier between the first two is K = 3.03 MJ/m³, to within about 1.52 from the k-points and their smearing.", "Orbital moments within atomic spheres, in second variation, with the spins along c and then along b, and positive where parallel to the atom's spin: Pd1 0.090 and 0.007; Pd2 0.083 and 0.014; O 0.007 and 0.002 μB.", "The remaining notes are on the crystal's structure and ground state.", "The magnetic order is undecided, since the lowest states are too close to rank with confidence."]}, "run_times": {"this_property": ["r²SCAN single point with force-theorem magnetic anisotropy, 2 runs (18 atoms, 144 k-points, spin-polarised): 65 s and 4.4 min (1,152-point k-mesh for the non-self-consistent bands) on 16 vCPUs (AMD EPYC).", "pymatgen, Ewald sums of magnetic dipoles: 1 s on 4 vCPUs (Intel Xeon).", "Together these used 87 vCPU-minutes."]}}